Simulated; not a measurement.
{"formula": "LaCuOSe", "space_group": "P4/nmm", "property": "an insulator's optical gap, which is its quasiparticle gap less the exciton's binding", "method": {"name": "G₀W₀ with the Wannier–Mott model, starting from the crystal as relaxed in r²SCAN", "program": "dft", "as_run": ["Optical gap by G₀W₀, with the Wannier–Mott model in place of the Bethe–Salpeter equation, in the DFT code, from r²SCAN's states on its structure from r²SCAN. Spin–orbit coupling, phonons and the ions' screening are left out. G₀W₀'s gap includes the effect of the self-energy's off-diagonal terms."], "by_quantity": ["optical gap: G₀W₀ and the Wannier–Mott model, for the lowest exciton, which may be dark or indirect; with the binding by the Wannier–Mott model"], "in_general": "The lowest singlet exciton's binding energy is taken off G₀W₀'s gap from r²SCAN. Spin–orbit coupling, phonons and the ions' screening are left out. The result missed 45 measured optical gaps above 3 eV by 0.4 eV on average, against HSE06's 0.8. It averaged 0.3 eV too low above 5 eV. Those tests extrapolated the basis, where this calculation takes the DFT code's correction for it, and their errors needn't hold where compact d or f levels form a band edge. None of these tests had the self-energy's off-diagonal terms. The DFT code calculates the quasiparticle levels and solves the equation. Our own scripts extrapolate both in k-points, apply the DFT code's correction for the incomplete basis and the effect of its off-diagonal terms, subtract the binding from the gap, and solve the Wannier–Mott model for an exciton that is too wide.", "caveats": ["No parameter was fitted to measurement, but r²SCAN is G₀W₀'s usual start here because it came nearest to measured gaps in tests, which may have included this crystal."]}, "caution": "Some of these results are doubtful; see the notes after them.", "values": {"optical_gap_by_G₀W₀_and_the_Wannier–Mott_model_in_eV": "2.72 (with the binding by the Wannier–Mott model)", "energy_of_the_lowest_direct_exciton_by_G₀W₀_and_the_Wannier–Mott_model_in_eV": 2.72, "excess_of_the_least_direct_gap_over_the_band_gap_by_G₀W₀_before_the_exciton_in_eV": 0, "binding_energy_of_the_exciton_that_the_optical_gap_counts_in_eV": "0.1 (by the Wannier–Mott model)", "band_gap_by_G₀W₀_before_the_exciton_in_eV": 2.82, "is_found_to_have_a_dark_or_weak_lowest_exciton_with_no_bright_line_within_0.4_eV_(counted_as_no_if_its_brightness_isn't_calculated)": false}, "structure": {"origin_choice": 2, "cell": {"a": 4.057, "c": 8.815}, "sites": [["La", "2c", 0.25, 0.25, 0.3596], ["Cu", "2a", 0.75, 0.25, 0], ["O", "2b", 0.75, 0.25, 0.5], ["Se", "2c", 0.25, 0.25, 0.8331]], "relaxed_in": "r²SCAN", "starting_structure": "a measured one from the Crystallography Open Database"}, "notes_on_the_results": {"notes": ["Optical gap by G₀W₀, with the Wannier–Mott model in place of the Bethe–Salpeter equation, in the DFT code, from r²SCAN's states on its structure from r²SCAN. Spin–orbit coupling, phonons and the ions' screening are left out. G₀W₀'s gap includes the effect of the self-energy's off-diagonal terms.", "Band gap by G₀W₀: 2.82 eV, direct, at Γ. The band gap includes +0.43 eV from the DFT code's correction for its incomplete basis, and −0.07 eV from the self-energy's off-diagonal terms, which let the bands mix. The exciton's binding energy is calculated without either.", "The exciton is too wide for the equation's k-meshes, so its binding there isn't settled. The Wannier–Mott model stands in, with r²SCAN's masses and an electronic permittivity of 7.15 by perturbation theory. It gives a binding energy of 0.10 eV. The model is solved variationally, with a hydrogen-like orbit that has its own radius along each axis, since a mean over directions would bind this exciton too weakly. The exciton's brightness isn't calculated.", "Optical gap: 2.72 eV, with a numerical error of about 0.26 eV. That error's share from the basis isn't measured for this crystal, but is taken as 40% of G₀W₀'s correction for it, and at least 0.25 eV.", "r²SCAN can mix the empty f levels of La with the d levels, which the off-diagonal terms can undo. Any remark on the bands' order is for the states before they mix.", "The compact d and f levels of Cu and La converge very slowly with the basis in GW, so where they form a band edge, the gap rests on the DFT code's correction for that basis, and may be off by a few tenths of an eV.", "The self-energy's off-diagonal terms, which G₀W₀ usually leaves out, are included here. They change its band gap by −0.07 eV, and that figure may be off by an amount that isn't measured for this crystal."], "on_the_method": {"caveats": ["The exciton is too wide for the equation's k-meshes, so its binding there isn't settled. The Wannier–Mott model stands in, with r²SCAN's masses and an electronic permittivity of 7.15 by perturbation theory. It gives a binding energy of 0.10 eV.", "The compact d and f levels of Cu and La converge very slowly with the basis in GW, so where they form a band edge, the gap rests on the DFT code's correction for that basis, and may be off by a few tenths of an eV.", "The self-energy's off-diagonal terms, which G₀W₀ usually leaves out, are included here. They change its band gap by −0.07 eV, and that figure may be off by an amount that isn't measured for this crystal."], "uncertainty_of_the_calculation": {"optical gap": "0.26 eV"}}}, "run_times": {"this_calculation": ["G₀W₀@r²SCAN quasiparticle energies with their ground state, 2 runs (8 atoms, 381 bands, 100 eV screening cutoff): 11 s (16 k-points) and 37 s (50 k-points) on 4 vCPUs (AMD EPYC).", "G₀W₀@r²SCAN quasiparticle energies without the basis correction, with their ground state (8 atoms, 50 k-points, 381 bands, 100 eV screening cutoff): 41 s on 4 vCPUs (Intel Xeon).", "G₀W₀@r²SCAN quasiparticle energies with the basis correction, with their ground state (8 atoms, 50 k-points, 283 bands, 100 eV screening cutoff): 49 s on 4 vCPUs (Intel Xeon).", "G₀W₀@r²SCAN quasiparticle energies with the basis correction and off-diagonal terms, with their ground state (8 atoms, 50 k-points, 342 bands, 100 eV screening cutoff): 98 s on 16 vCPUs (Intel Xeon).", "r²SCAN single point with band energies, 3 runs (8 atoms): from 5 s (64 k-points, bands at 12 k-points) to 19 s (294 k-points, bands at 53 k-points) on 4 vCPUs, summing to 33 s.", "r²SCAN DFPT permittivity and Born charges with their ground state (8 atoms, 144 k-points, 768-point k-mesh for the field's response in a reduced basis): 3.1 min on 16 vCPUs (Intel Xeon).", "BSE@r²SCAN singlet and triplet excitons with their ground state and RPA screening, 4 runs (8 atoms, 3 valence and 4 conduction bands, 117 empty bands in the screening, 50 eV screening cutoff): from 14 s (75 k-points) to 6.8 min (400 k-points) on 16 vCPUs, summing to 9.4 min.", "Together these used 4.0 vCPU-hours."]}}